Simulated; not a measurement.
{"material": "monolayer SnSe on Pt(100)", "family": "contacts to monolayer semiconductors", "design": {"channel": "SnSe", "contact": "Pt", "face": "(100)"}, "system": "monolayer SnSe on Pt(100)", "channel": "SnSe", "contact": "Pt", "contact_structure": "fcc", "contact_face": "(100)", "method": "One unstrained sheet on a slab of the contact, relaxed in r²SCAN+rVV10 by our DFT code, with 0.1 eV of Gaussian smearing, from a structure that the learned potential PET-MAD had chosen and relaxed. The free sheet's HSE06 band edges, with spin–orbit shifts from r²SCAN in VASP, are placed by the electrostatic potential at the sheet's innermost atoms. The values are the cells' weighted mean.", "check_against_measurements": {"summary": "Against published spectra of 18 monolayers on clean conductors (such as those of Bruix et al.), hole barriers were 0.20 eV off (root mean square, and 0.64 at worst), and the change from one channel to another 0.13 eV off, while three monolayer transistors' electron barriers (Xing et al. and Liu et al.) were 0.16 to 0.63 eV under the calculated ones. The change from one contact to another is much less sure: in those spectra it was 0.23 eV off, no better than predicting no change (0.20), and in devices, mostly of thicker flakes that were calculated as one sheet, it was 0.34 eV off against 0.42, a gain that rests on one laboratory's series, with only 5 of 14 large calculated changes measured at half their size or more. One more measured contact gave no result, as its relaxation didn't settle. A later comparison, with one spectrum each of MoSSe, WSSe, PtTe₂, phosphorene, arsenene and PbI₂ (such as that of Sakano et al.), was worse: their hole barriers were 0.38 eV off (0.73 for phosphorene), and a change of channel 0.41 eV, against 0.73 for predicting none. Beyond those, only the dichalcogenides of Mo and W, PtSe₂, InSe and GaSe were compared. The other properties, the metallic compounds and most of the other contacts weren't.", "properties": {"electron barrier": {"bar": "missed, with an error of 0.23 eV in a change of contact in spectra, against 0.20 for predicting no change, though it met the bar in devices and, over all the spectra, for a change of channel", "least_change_taken_as_resolved": "0.45 eV"}, "hole barrier": {"bar": "missed, with an error of 0.23 eV in a change of contact in spectra, against 0.20 for predicting no change, though it met the bar in devices and, over all the spectra, for a change of channel", "least_change_taken_as_resolved": "0.45 eV"}}, "failed": {"a barrier's change between two contacts, against spectra": "an error in a change of 0.23 eV, against a bar of 0.40 and 0.20 for predicting no change, though it beat that against devices"}}, "limits": "This is an ideal, clean and static contact to an undoped sheet, unlike a metal that is evaporated straight onto one. The free sheet's edges are moved rigidly, which leaves out the contact's screening of the gap and the mixing of their states. Barriers read from transistors can be far lower. Only pure Fe, Co and Ni have spin, and no charge density wave is looked for, though a contact's free top layer can relax into one. The sheet can shift one thin slab's work function by up to about 0.3 eV.", "caution": "Some of these results are doubtful; see the notes after them.", "definitions": "The electron barrier is the sheet's conduction edge less the Fermi level, and the hole barrier the Fermi level less its valence edge. The spacing is between the two facing planes of atoms. The work of separation parts the two without letting either relax.", "free_sheet": {"structure": "puckered", "lattice_A": [4.163, 4.5], "ionisation_energy_eV": 4.752, "electron_affinity_eV": 3.206}, "values": {"electron_barrier_eV": 0.85, "hole_barrier_eV": 0.695, "work_function_of_slab_underside_eV": 5.807, "vacuum_level_change_on_adding_sheet_eV": -1.361, "rigid_work_of_separation_J_per_m2": 2.722, "spacing_between_outer_planes_A": 2.105}, "cells": [{"contact_thickness": "5 planes", "contact_strains": [0.0145, -0.0127], "area_A2": 131.15, "weight": 0.5, "values": {"electron_barrier_eV": 0.813, "hole_barrier_eV": 0.732, "work_function_of_slab_underside_eV": 5.796, "vacuum_level_change_on_adding_sheet_eV": -1.4, "rigid_work_of_separation_J_per_m2": 2.707, "spacing_between_outer_planes_A": 2.122}, "largest_force_eV_per_A": 0.053, "structure_from_learned_potential": {"cell_A": [[4.163, 4.5, 0.0], [-16.653, 13.501, 0.0], [0.0, 0.0, 27.475]], "symbols": ["Sn", "Sn", "Se", "Se", "Sn", "Sn", "Se", "Se", "Sn", "Sn", "Se", "Se", "Sn", "Sn", "Se", "Se", "Sn", "Sn", "Se", "Se", "Sn", "Sn", "Se", "Se", "Sn", "Sn", "Se", "Se", "Pt", "Pt", "Pt", "Pt", "Pt", "Pt", "Pt", "Pt", "Pt", "Pt", "Pt", "Pt", "Pt", "Pt", "Pt", "Pt", "Pt", "Pt", "Pt", "Pt", "Pt", "Pt", "Pt", "Pt", "Pt", "Pt", "Pt", "Pt", "Pt", "Pt", "Pt", "Pt", "Pt", "Pt", "Pt", "Pt", "Pt", "Pt", "Pt", "Pt", "Pt", "Pt", "Pt", "Pt", "Pt", "Pt", "Pt", "Pt", "Pt", "Pt", "Pt", "Pt", "Pt", "Pt", "Pt", "Pt", "Pt", "Pt", "Pt", "Pt", "Pt", "Pt", "Pt", "Pt", "Pt", "Pt", "Pt", "Pt", "Pt", "Pt", "Pt", "Pt", "Pt", "Pt", "Pt", "Pt", "Pt", "Pt", "Pt", "Pt", "Pt", "Pt", "Pt", "Pt", "Pt"], "positions_A": [[-8.774, 16.765, 17.145], [-6.684, 18.785, 20.32], [-8.78, 17.129, 19.962], [-6.679, 19.369, 17.493], [-5.063, 12.16, 17.26], [-2.657, 14.224, 20.393], [-4.8, 12.496, 19.968], [-2.881, 14.868, 17.811], [-5.156, 16.738, 16.968], [-2.855, 18.675, 20.227], [-4.885, 16.816, 19.99], [-2.921, 18.998, 17.477], [0.069, 7.584, 16.907], [1.506, 9.968, 19.697], [-0.515, 8.173, 19.523], [1.644, 10.78, 16.962], [-0.936, 13.007, 16.734], [1.453, 14.277, 19.897], [-0.591, 12.453, 19.38], [1.338, 15.05, 17.28], [3.798, 3.199, 17.144], [5.952, 5.548, 20.475], [3.921, 3.805, 19.91], [5.974, 5.954, 17.828], [3.833, 7.588, 17.08], [5.982, 9.986, 20.234], [3.239, 7.743, 19.708], [5.464, 9.737, 17.49], [1.555, 5.266, 14.959], [0.781, 2.623, 14.798], [0.028, 0.021, 14.933], [-1.13, 5.995, 14.918], [-1.994, 3.409, 15.046], [-3.183, 9.513, 15.035], [-3.949, 6.844, 14.993], [-4.714, 4.287, 14.778], [-5.879, 10.363, 14.898], [-6.676, 7.696, 14.813], [-7.827, 13.795, 15.078], [-8.533, 11.104, 14.789], [-9.326, 8.517, 14.867], [-10.524, 14.577, 14.988], [-11.256, 11.953, 14.928], [-13.22, 15.346, 14.835], [-13.992, 12.734, 14.841], [-0.98, 1.721, 12.895], [2.449, 3.574, 12.895], [-14.938, 14.427, 12.895], [0.49, 7.015, 12.895], [-0.245, 4.368, 12.895], [-5.632, 5.956, 12.895], [-2.204, 7.809, 12.895], [-2.939, 5.162, 12.895], [-8.326, 6.75, 12.895], [-4.898, 8.603, 12.895], [-10.285, 10.192, 12.895], [-6.857, 12.045, 12.895], [-7.592, 9.398, 12.895], [-12.979, 10.986, 12.895], [-9.551, 12.839, 12.895], [-11.51, 16.28, 12.895], [-12.244, 13.633, 12.895], [0.735, 2.647, 10.904], [0.0, 0.0, 10.904], [-13.224, 15.354, 10.904], [-1.959, 3.441, 10.904], [1.469, 5.294, 10.904], [-3.918, 6.883, 10.904], [-4.653, 4.236, 10.904], [-1.224, 6.089, 10.904], [-6.612, 7.677, 10.904], [-3.184, 9.53, 10.904], [-8.571, 11.118, 10.904], [-9.306, 8.471, 10.904], [-5.877, 10.324, 10.904], [-11.265, 11.912, 10.904], [-7.836, 13.766, 10.904], [-13.959, 12.707, 10.904], [-10.53, 14.56, 10.904], [2.449, 3.574, 8.923], [-14.938, 14.427, 8.923], [-11.51, 16.28, 8.923], [-0.245, 4.368, 8.923], [-0.98, 1.721, 8.923], [-2.204, 7.809, 8.923], [-2.939, 5.162, 8.923], [0.49, 7.015, 8.923], [-4.898, 8.603, 8.923], [-5.632, 5.956, 8.923], [-6.857, 12.045, 8.923], [-7.592, 9.398, 8.923], [-8.326, 6.75, 8.923], [-9.551, 12.839, 8.923], [-10.285, 10.192, 8.923], [-12.244, 13.633, 8.923], [-12.979, 10.986, 8.923], [0.0, 0.0, 7.0], [-13.224, 15.354, 7.0], [-13.959, 12.707, 7.0], [1.469, 5.294, 7.0], [0.735, 2.647, 7.0], [-4.653, 4.236, 7.0], [-1.224, 6.089, 7.0], [-1.959, 3.441, 7.0], [-3.184, 9.53, 7.0], [-3.918, 6.883, 7.0], [-9.306, 8.471, 7.0], [-5.877, 10.324, 7.0], [-6.612, 7.677, 7.0], [-7.836, 13.766, 7.0], [-8.571, 11.118, 7.0], [-10.53, 14.56, 7.0], [-11.265, 11.912, 7.0]]}, "structure_after_dft": {"cell_A": [[4.163, 4.5, 0.0], [-16.653, 13.501, 0.0], [0.0, 0.0, 27.475]], "symbols": ["Sn", "Sn", "Se", "Se", "Sn", "Sn", "Se", "Se", "Sn", "Sn", "Se", "Se", "Sn", "Sn", "Se", "Se", "Sn", "Sn", "Se", "Se", "Sn", "Sn", "Se", "Se", "Sn", "Sn", "Se", "Se", "Pt", "Pt", "Pt", "Pt", "Pt", "Pt", "Pt", "Pt", "Pt", "Pt", "Pt", "Pt", "Pt", "Pt", "Pt", "Pt", "Pt", "Pt", "Pt", "Pt", "Pt", "Pt", "Pt", "Pt", "Pt", "Pt", "Pt", "Pt", "Pt", "Pt", "Pt", "Pt", "Pt", "Pt", "Pt", "Pt", "Pt", "Pt", "Pt", "Pt", "Pt", "Pt", "Pt", "Pt", "Pt", "Pt", "Pt", "Pt", "Pt", "Pt", "Pt", "Pt", "Pt", "Pt", "Pt", "Pt", "Pt", "Pt", "Pt", "Pt", "Pt", "Pt", "Pt", "Pt", "Pt", "Pt", "Pt", "Pt", "Pt", "Pt", "Pt", "Pt", "Pt", "Pt", "Pt", "Pt", "Pt", "Pt", "Pt", "Pt", "Pt", "Pt", "Pt", "Pt", "Pt"], "positions_A": [[-8.666, 17.087, 17.07], [-6.536, 18.596, 20.304], [-8.643, 17.172, 20.702], [-6.415, 19.466, 17.405], [-5.42, 12.048, 17.196], [-3.02, 14.368, 20.636], [-4.9, 12.427, 19.971], [-2.978, 14.658, 17.996], [-5.452, 16.25, 17.075], [-2.916, 18.545, 20.261], [-4.696, 16.624, 20.93], [-3.165, 18.512, 17.447], [0.293, 7.422, 16.711], [1.439, 10.017, 19.464], [-0.464, 8.123, 19.194], [1.614, 10.845, 16.803], [-0.973, 13.041, 16.668], [1.468, 14.157, 19.694], [-0.444, 12.282, 19.178], [1.193, 15.174, 17.196], [3.979, 3.073, 17.114], [6.094, 5.566, 20.675], [4.126, 3.727, 19.861], [6.224, 5.859, 18.004], [3.991, 7.362, 17.064], [6.119, 9.813, 20.191], [3.222, 7.619, 19.549], [5.519, 9.558, 17.504], [1.626, 5.234, 14.908], [0.813, 2.619, 14.734], [0.075, 0.006, 14.948], [-1.076, 5.969, 14.897], [-1.875, 3.388, 15.029], [-3.186, 9.517, 15.003], [-4.018, 6.847, 14.915], [-4.713, 4.278, 14.725], [-5.924, 10.386, 14.85], [-6.715, 7.715, 14.77], [-7.815, 13.782, 14.961], [-8.571, 11.126, 14.77], [-9.308, 8.524, 14.826], [-10.519, 14.578, 14.949], [-11.261, 11.922, 14.854], [-13.216, 15.338, 14.796], [-13.962, 12.712, 14.741], [-0.98, 1.721, 12.845], [2.449, 3.574, 12.845], [-14.938, 14.427, 12.845], [0.49, 7.015, 12.845], [-0.245, 4.368, 12.845], [-5.632, 5.956, 12.845], [-2.204, 7.809, 12.845], [-2.939, 5.162, 12.845], [-8.326, 6.75, 12.845], [-4.898, 8.603, 12.845], [-10.285, 10.192, 12.845], [-6.857, 12.045, 12.845], [-7.592, 9.398, 12.845], [-12.979, 10.986, 12.845], [-9.551, 12.839, 12.845], [-11.51, 16.28, 12.845], [-12.244, 13.633, 12.845], [0.735, 2.647, 10.89], [0.0, 0.0, 10.89], [-13.224, 15.354, 10.89], [-1.959, 3.441, 10.89], [1.469, 5.294, 10.89], [-3.918, 6.883, 10.89], [-4.653, 4.236, 10.89], [-1.224, 6.089, 10.89], [-6.612, 7.677, 10.89], [-3.184, 9.53, 10.89], [-8.571, 11.118, 10.89], [-9.306, 8.471, 10.89], [-5.877, 10.324, 10.89], [-11.265, 11.912, 10.89], [-7.836, 13.766, 10.89], [-13.959, 12.707, 10.89], [-10.53, 14.56, 10.89], [2.449, 3.574, 8.95], [-14.938, 14.427, 8.95], [-11.51, 16.28, 8.95], [-0.245, 4.368, 8.95], [-0.98, 1.721, 8.95], [-2.204, 7.809, 8.95], [-2.939, 5.162, 8.95], [0.49, 7.015, 8.95], [-4.898, 8.603, 8.95], [-5.632, 5.956, 8.95], [-6.857, 12.045, 8.95], [-7.592, 9.398, 8.95], [-8.326, 6.75, 8.95], [-9.551, 12.839, 8.95], [-10.285, 10.192, 8.95], [-12.244, 13.633, 8.95], [-12.979, 10.986, 8.95], [0.0, 0.0, 7.043], [-13.224, 15.354, 7.043], [-13.959, 12.707, 7.043], [1.469, 5.294, 7.043], [0.735, 2.647, 7.043], [-4.653, 4.236, 7.043], [-1.224, 6.089, 7.043], [-1.959, 3.441, 7.043], [-3.184, 9.53, 7.043], [-3.918, 6.883, 7.043], [-9.306, 8.471, 7.043], [-5.877, 10.324, 7.043], [-6.612, 7.677, 7.043], [-7.836, 13.766, 7.043], [-8.571, 11.118, 7.043], [-10.53, 14.56, 7.043], [-11.265, 11.912, 7.043]]}}, {"contact_thickness": "6 planes", "contact_strains": [0.0145, -0.0127], "area_A2": 131.15, "weight": 0.5, "values": {"electron_barrier_eV": 0.886, "hole_barrier_eV": 0.659, "work_function_of_slab_underside_eV": 5.817, "vacuum_level_change_on_adding_sheet_eV": -1.321, "rigid_work_of_separation_J_per_m2": 2.737, "spacing_between_outer_planes_A": 2.087}, "largest_force_eV_per_A": 0.022, "structure_from_learned_potential": {"cell_A": [[4.163, 4.5, 0.0], [-16.653, 13.501, 0.0], [0.0, 0.0, 29.575]], "symbols": ["Sn", "Sn", "Se", "Se", "Sn", "Sn", "Se", "Se", "Sn", "Sn", "Se", "Se", "Sn", "Sn", "Se", "Se", "Sn", "Sn", "Se", "Se", "Sn", "Sn", "Se", "Se", "Sn", "Sn", "Se", "Se", "Pt", "Pt", "Pt", "Pt", "Pt", "Pt", "Pt", "Pt", "Pt", "Pt", "Pt", "Pt", "Pt", "Pt", "Pt", "Pt", "Pt", "Pt", "Pt", "Pt", "Pt", "Pt", "Pt", "Pt", "Pt", "Pt", "Pt", "Pt", "Pt", "Pt", "Pt", "Pt", "Pt", "Pt", "Pt", "Pt", "Pt", "Pt", "Pt", "Pt", "Pt", "Pt", "Pt", "Pt", "Pt", "Pt", "Pt", "Pt", "Pt", "Pt", "Pt", "Pt", "Pt", "Pt", "Pt", "Pt", "Pt", "Pt", "Pt", "Pt", "Pt", "Pt", "Pt", "Pt", "Pt", "Pt", "Pt", "Pt", "Pt", "Pt", "Pt", "Pt", "Pt", "Pt", "Pt", "Pt", "Pt", "Pt", "Pt", "Pt", "Pt", "Pt", "Pt", "Pt", "Pt", "Pt", "Pt", "Pt", "Pt", "Pt", "Pt", "Pt", "Pt", "Pt", "Pt", "Pt", "Pt", "Pt", "Pt", "Pt", "Pt", "Pt"], "positions_A": [[-16.689, 21.901, 19.347], [-14.23, 23.791, 22.436], [-16.392, 22.182, 22.089], [-14.446, 24.476, 19.834], [-11.996, 16.843, 18.926], [-10.352, 19.36, 21.741], [-12.356, 17.518, 21.563], [-10.331, 19.99, 18.975], [-12.805, 22.357, 18.68], [-10.306, 23.744, 21.833], [-12.395, 21.942, 21.339], [-10.496, 24.485, 19.204], [-8.317, 12.333, 19.131], [-6.283, 14.566, 22.501], [-8.366, 12.807, 21.947], [-6.2, 15.013, 19.87], [-8.289, 16.58, 19.071], [-6.3, 18.993, 22.224], [-8.478, 17.335, 21.688], [-6.175, 19.23, 19.458], [-3.966, 8.27, 19.11], [-1.751, 10.6, 22.575], [-3.69, 8.782, 21.942], [-1.727, 11.016, 19.92], [-3.814, 12.713, 19.096], [-1.652, 14.942, 22.226], [-4.352, 12.698, 21.893], [-2.154, 14.905, 19.435], [1.512, 5.314, 17.013], [0.748, 2.626, 16.965], [-0.034, 0.059, 16.778], [-1.257, 6.159, 16.881], [-2.01, 3.497, 16.84], [-3.181, 9.565, 16.938], [-3.938, 6.89, 16.829], [-4.687, 4.287, 16.868], [-5.866, 10.325, 16.956], [-6.592, 7.672, 16.847], [-7.809, 13.755, 16.927], [-8.58, 11.088, 16.816], [-9.344, 8.476, 16.887], [-10.459, 14.521, 16.932], [-11.222, 11.883, 16.814], [-13.113, 15.254, 16.912], [-13.987, 12.686, 16.963], [-0.98, 1.721, 14.888], [2.449, 3.574, 14.888], [-14.938, 14.427, 14.888], [0.49, 7.015, 14.888], [-0.245, 4.368, 14.888], [-5.632, 5.956, 14.888], [-2.204, 7.809, 14.888], [-2.939, 5.162, 14.888], [-8.326, 6.75, 14.888], [-4.898, 8.603, 14.888], [-10.285, 10.192, 14.888], [-6.857, 12.045, 14.888], [-7.592, 9.398, 14.888], [-12.979, 10.986, 14.888], [-9.551, 12.839, 14.888], [-11.51, 16.28, 14.888], [-12.244, 13.633, 14.888], [0.735, 2.647, 12.893], [0.0, 0.0, 12.893], [-13.224, 15.354, 12.893], [-1.959, 3.441, 12.893], [1.469, 5.294, 12.893], [-3.918, 6.883, 12.893], [-4.653, 4.236, 12.893], [-1.224, 6.089, 12.893], [-6.612, 7.677, 12.893], [-3.184, 9.53, 12.893], [-8.571, 11.118, 12.893], [-9.306, 8.471, 12.893], [-5.877, 10.324, 12.893], [-11.265, 11.912, 12.893], [-7.836, 13.766, 12.893], [-13.959, 12.707, 12.893], [-10.53, 14.56, 12.893], [2.449, 3.574, 10.905], [-14.938, 14.427, 10.905], [-11.51, 16.28, 10.905], [-0.245, 4.368, 10.905], [-0.98, 1.721, 10.905], [-2.204, 7.809, 10.905], [-2.939, 5.162, 10.905], [0.49, 7.015, 10.905], [-4.898, 8.603, 10.905], [-5.632, 5.956, 10.905], [-6.857, 12.045, 10.905], [-7.592, 9.398, 10.905], [-8.326, 6.75, 10.905], [-9.551, 12.839, 10.905], [-10.285, 10.192, 10.905], [-12.244, 13.633, 10.905], [-12.979, 10.986, 10.905], [0.0, 0.0, 8.923], [-13.224, 15.354, 8.923], [-13.959, 12.707, 8.923], [1.469, 5.294, 8.923], [0.735, 2.647, 8.923], [-4.653, 4.236, 8.923], [-1.224, 6.089, 8.923], [-1.959, 3.441, 8.923], [-3.184, 9.53, 8.923], [-3.918, 6.883, 8.923], [-9.306, 8.471, 8.923], [-5.877, 10.324, 8.923], [-6.612, 7.677, 8.923], [-7.836, 13.766, 8.923], [-8.571, 11.118, 8.923], [-10.53, 14.56, 8.923], [-11.265, 11.912, 8.923], [-14.938, 14.427, 7.0], [-11.51, 16.28, 7.0], [-12.244, 13.633, 7.0], [-0.98, 1.721, 7.0], [2.449, 3.574, 7.0], [-2.939, 5.162, 7.0], [0.49, 7.015, 7.0], [-0.245, 4.368, 7.0], [-5.632, 5.956, 7.0], [-2.204, 7.809, 7.0], [-7.592, 9.398, 7.0], [-8.326, 6.75, 7.0], [-4.898, 8.603, 7.0], [-10.285, 10.192, 7.0], [-6.857, 12.045, 7.0], [-12.979, 10.986, 7.0], [-9.551, 12.839, 7.0]]}, "structure_after_dft": {"cell_A": [[4.163, 4.5, 0.0], [-16.653, 13.501, 0.0], [0.0, 0.0, 29.575]], "symbols": ["Sn", "Sn", "Se", "Se", "Sn", "Sn", "Se", "Se", "Sn", "Sn", "Se", "Se", "Sn", "Sn", "Se", "Se", "Sn", "Sn", "Se", "Se", "Sn", "Sn", "Se", "Se", "Sn", "Sn", "Se", "Se", "Pt", "Pt", "Pt", "Pt", "Pt", "Pt", "Pt", "Pt", "Pt", "Pt", "Pt", "Pt", "Pt", "Pt", "Pt", "Pt", "Pt", "Pt", "Pt", "Pt", "Pt", "Pt", "Pt", "Pt", "Pt", "Pt", "Pt", "Pt", "Pt", "Pt", "Pt", "Pt", "Pt", "Pt", "Pt", "Pt", "Pt", "Pt", "Pt", "Pt", "Pt", "Pt", "Pt", "Pt", "Pt", "Pt", "Pt", "Pt", "Pt", "Pt", "Pt", "Pt", "Pt", "Pt", "Pt", "Pt", "Pt", "Pt", "Pt", "Pt", "Pt", "Pt", "Pt", "Pt", "Pt", "Pt", "Pt", "Pt", "Pt", "Pt", "Pt", "Pt", "Pt", "Pt", "Pt", "Pt", "Pt", "Pt", "Pt", "Pt", "Pt", "Pt", "Pt", "Pt", "Pt", "Pt", "Pt", "Pt", "Pt", "Pt", "Pt", "Pt", "Pt", "Pt", "Pt", "Pt", "Pt", "Pt", "Pt", "Pt", "Pt", "Pt"], "positions_A": [[-17.432, 22.219, 19.395], [-14.502, 23.98, 22.352], [-16.4, 21.984, 21.876], [-14.824, 24.604, 19.794], [-11.605, 16.615, 18.611], [-10.293, 19.059, 21.434], [-12.327, 17.297, 21.065], [-10.4, 20.123, 18.828], [-12.857, 22.487, 18.595], [-10.184, 23.718, 21.422], [-12.381, 22.018, 21.097], [-10.847, 24.658, 18.945], [-8.328, 12.125, 19.156], [-6.275, 14.188, 22.849], [-8.361, 12.567, 22.052], [-5.94, 14.614, 20.174], [-8.126, 15.822, 18.946], [-6.293, 18.725, 22.261], [-8.438, 17.069, 21.412], [-6.106, 18.841, 19.526], [-4.637, 8.269, 18.729], [-1.866, 10.205, 22.97], [-3.816, 8.3, 22.904], [-2.154, 10.801, 20.351], [-4.082, 12.59, 19.068], [-1.667, 14.501, 22.424], [-4.472, 12.183, 23.003], [-1.901, 15.073, 19.501], [1.526, 5.239, 16.888], [0.64, 2.609, 16.911], [-0.033, 0.04, 16.701], [-1.27, 6.177, 16.793], [-2.077, 3.516, 16.858], [-3.171, 9.549, 16.833], [-3.92, 6.848, 16.701], [-4.703, 4.281, 16.869], [-5.884, 10.347, 16.941], [-6.626, 7.658, 16.89], [-7.774, 13.746, 16.966], [-8.558, 11.1, 16.77], [-9.323, 8.485, 16.73], [-10.412, 14.504, 16.85], [-11.162, 11.916, 16.747], [-13.106, 15.242, 16.911], [-13.827, 12.664, 16.945], [-0.98, 1.721, 14.826], [2.449, 3.574, 14.826], [-14.938, 14.427, 14.826], [0.49, 7.015, 14.826], [-0.245, 4.368, 14.826], [-5.632, 5.956, 14.826], [-2.204, 7.809, 14.826], [-2.939, 5.162, 14.826], [-8.326, 6.75, 14.826], [-4.898, 8.603, 14.826], [-10.285, 10.192, 14.826], [-6.857, 12.045, 14.826], [-7.592, 9.398, 14.826], [-12.979, 10.986, 14.826], [-9.551, 12.839, 14.826], [-11.51, 16.28, 14.826], [-12.244, 13.633, 14.826], [0.735, 2.647, 12.861], [0.0, 0.0, 12.861], [-13.224, 15.354, 12.861], [-1.959, 3.441, 12.861], [1.469, 5.294, 12.861], [-3.918, 6.883, 12.861], [-4.653, 4.236, 12.861], [-1.224, 6.089, 12.861], [-6.612, 7.677, 12.861], [-3.184, 9.53, 12.861], [-8.571, 11.118, 12.861], [-9.306, 8.471, 12.861], [-5.877, 10.324, 12.861], [-11.265, 11.912, 12.861], [-7.836, 13.766, 12.861], [-13.959, 12.707, 12.861], [-10.53, 14.56, 12.861], [2.449, 3.574, 10.911], [-14.938, 14.427, 10.911], [-11.51, 16.28, 10.911], [-0.245, 4.368, 10.911], [-0.98, 1.721, 10.911], [-2.204, 7.809, 10.911], [-2.939, 5.162, 10.911], [0.49, 7.015, 10.911], [-4.898, 8.603, 10.911], [-5.632, 5.956, 10.911], [-6.857, 12.045, 10.911], [-7.592, 9.398, 10.911], [-8.326, 6.75, 10.911], [-9.551, 12.839, 10.911], [-10.285, 10.192, 10.911], [-12.244, 13.633, 10.911], [-12.979, 10.986, 10.911], [0.0, 0.0, 8.968], [-13.224, 15.354, 8.968], [-13.959, 12.707, 8.968], [1.469, 5.294, 8.968], [0.735, 2.647, 8.968], [-4.653, 4.236, 8.968], [-1.224, 6.089, 8.968], [-1.959, 3.441, 8.968], [-3.184, 9.53, 8.968], [-3.918, 6.883, 8.968], [-9.306, 8.471, 8.968], [-5.877, 10.324, 8.968], [-6.612, 7.677, 8.968], [-7.836, 13.766, 8.968], [-8.571, 11.118, 8.968], [-10.53, 14.56, 8.968], [-11.265, 11.912, 8.968], [-14.938, 14.427, 7.056], [-11.51, 16.28, 7.056], [-12.244, 13.633, 7.056], [-0.98, 1.721, 7.056], [2.449, 3.574, 7.056], [-2.939, 5.162, 7.056], [0.49, 7.015, 7.056], [-0.245, 4.368, 7.056], [-5.632, 5.956, 7.056], [-2.204, 7.809, 7.056], [-7.592, 9.398, 7.056], [-8.326, 6.75, 7.056], [-4.898, 8.603, 7.056], [-10.285, 10.192, 7.056], [-6.857, 12.045, 7.056], [-12.979, 10.986, 7.056], [-9.551, 12.839, 7.056]]}}], "notes_on_the_results": {"notes": ["in the first cell, the atoms of the sheet's lowest plane lie from 1.80 to 2.33 Å over the contact's top plane, and the barriers are means over places that differ by up to 0.42 eV", "in the second cell, the atoms of the sheet's lowest plane lie from 1.75 to 2.55 Å over the contact's top plane, and the barriers are means over places that differ by up to 0.70 eV", "a bond in the sheet has changed by over 10%, so the barriers only say where the free sheet's edges would lie"]}, "run_times": ["starting structure from the learned potential PET-MAD, 2 runs (113 to 130 atoms): 217 to 239 s each on 16 vCPUs (AMD EPYC).", "r²SCAN+rVV10 relaxation in our DFT code, 3 runs (113 to 130 atoms): 636 to 4,977 s each on 60 vCPUs (AMD EPYC, Intel Xeon).", "r²SCAN+rVV10 single point in our DFT code, 2 runs (113 to 130 atoms): 217 to 377 s each on 60 vCPUs (AMD EPYC).", "r²SCAN+rVV10 single points on the whole and its two parts in our DFT code, 2 runs (113 to 130 atoms): 252 to 366 s each on 60 vCPUs (Intel Xeon)."]}